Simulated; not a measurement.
{"formula": "Sc4Ni2IrCu", "space_group": "R-3m", "property": "surface energy and work function", "of": {"face": "(0 0 0 1)", "termination": "half a plane of Cu, with Sc at 0.94 Å beneath it as cut"}, "method": {"name": "r²SCAN on a slab", "program": "dft", "known_error": "In our r²SCAN tests, work functions were 0.2 eV too low on average and up to 0.7 (37 faces of 16 crystals), and five elements' mean surface energies within 21% of measurement; compounds' are untested."}, "notes": ["The slab has no spin, so any moment that Ni would take up at the face is left out.", "The surface stress is rough: in our test on one face of a metal, it went from 0.8 to 1.9 N/m with the mesh and the thickness.", "The cut leaves half of one plane on each side, and a face that ends in a whole plane can have very different values.", "The cut breaks 22.8 Sc–Cu (2.77 to 2.78 Å), 17.1 Ni–Cu (3.21 Å), 17.1 Sc–Sc (3.21 Å) and 11.4 Sc–Ni (2.83 Å) bonds per nm², for the two new faces together.", "The slab is bare and stoichiometric. A learned potential (PET-OMat) chose its cut and starting positions, from which r²SCAN relaxed it. A reconstruction may have been missed, and no other thickness was tried.", "The values leave out spin–orbit coupling."], "values": {"surface_energy_J_per_m2": 1.49, "work_function_eV": 3.23, "tensile_surface_stress_averaged_over_directions_N_per_m": 1.8, "outer_atoms_move_out_from_slab_middle_A": {"Cu": -0.34}}, "structure": {"cell": {"a": 4.504, "c": 22.176}, "sites": [["Sc", "6c", 0, 0, 0.1241], ["Sc", "6c", 0, 0, 0.3747], ["Ni", "6c", 0, 0, 0.2516], ["Ir", "3a", 0, 0, 0], ["Cu", "3b", 0, 0, 0.5]], "relaxed_in": "r²SCAN", "starting_structure": "a calculated one from the Alexandria database", "slab": {"atoms": 32, "thickness_A": 14.8, "surface_cell": {"a": 4.5, "b": 7.8, "gamma": 90.0}}}, "ground_state": {"method": "r²SCAN", "program": "dft", "energy_above_hull_meV_per_atom": 2, "magnetic_order": "none"}, "notes_on_the_results": {"notes": ["Another cut of this face gives 1.52 J/m², as the mean of its two sides."]}, "run_times": {"this_property": ["The learned potential PET-OMat, first guess at the structure, which DFT may not use (8 atoms): 8 s on 4 vCPUs (Intel Xeon).", "The learned potential PET-OMat, screening and relaxations of candidate slabs, 3 runs (at most 112 atoms): from 25 s (1 face) to 2.3 min (15 faces) on 16 vCPUs (Intel Xeon), summing to 3.3 min.", "r²SCAN relaxation in a fixed cell, 5 runs (cell with vacuum): from 9 s (16 atoms, 64 k-points, 5 steps) to 79 s (40 atoms, 25 k-points, 5 steps) on 16 vCPUs, summing to 3.7 min.", "r²SCAN single point, 6 runs: from 35 s (16 atoms, 756 k-points) to 2.1 min (48 atoms, 48 k-points, cell with vacuum) on 16 vCPUs, summing to 5.9 min.", "r²SCAN single point, 4 runs: from 60 s (16 atoms, 144 k-points, cell with vacuum) to 2.6 min (8 atoms, 1,428 k-points) on 4 vCPUs (Intel Xeon), summing to 7.7 min.", "Together these used 4.0 vCPU-hours.", "These runs were for 5 cuts of its faces together."]}}